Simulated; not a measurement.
{"formula": "CsNaAc2O4", "space_group": "Cmcm", "property": "effective masses", "method": {"name": "r²SCAN without spin–orbit coupling or phonons, as the bare bands' conductivity masses, averaged over each edge's carriers at 300 K", "program": "The DFT code and BoltzTraP2 26.3.1"}, "notes": ["A carrier's mass is the harmonic mean over directions.", "The distance to the next band is the least at one k-point, among the states within 0.1 eV of the edge.", "Spin–orbit coupling on its heavy atoms can change the masses markedly.", "Coordinates of k are in the reciprocal axes of the conventional cell.", "The remaining notes are on the crystal's structure and ground state.", "The gap in r²SCAN is typically 20 to 30% too narrow, by our tests.", "With spin–orbit coupling a gap in r²SCAN is usually too narrow, so it needn't be nearer the real one than the gap without."], "caution": "Some of these results are doubtful; see the notes after them.", "values": {"electron_mass_mₑ": 0.65, "electron_masses_by_direction_mₑ": {"along a": 0.43, "along c": 0.74, "along b": 1.1}, "electron_density_of_states_mass_mₑ": 1.0, "effective_density_of_conduction_states_at_300_K_per_cm3": 2.6e+19, "conduction_bottom_at": "zone-boundary point k = (0, 1, 0)", "distance_to_the_next_conduction_band_eV": 0.27, "hole_mass_mₑ": 4.2, "hole_masses_by_direction_mₑ": {"along a": 2.8, "along c": 5.2, "along b": 5.8}, "hole_density_of_states_mass_mₑ": 6.3, "effective_density_of_valence_states_at_300_K_per_cm3": 3.9e+20, "valence_top_at": "zone-boundary point k = (0.5, 0.5, 0)", "distance_to_the_next_valence_band_eV": 0.0}, "structure": {"cell": {"a": 3.916, "b": 12.884, "c": 13.022}, "sites": [["Cs", "4c", 0, 0.0895, 0.25], ["Na", "4c", 0, 0.8097, 0.25], ["Ac", "8f", 0, 0.3676, 0.0569], ["O", "4a", 0, 0, 0], ["O", "4c", 0, 0.3994, 0.25], ["O", "8f", 0, 0.2484, 0.5903]], "relaxed_in": "r²SCAN", "starting_structure": "a calculated one from the Alexandria database"}, "ground_state": {"method": "r²SCAN", "program": "dft", "energy_above_hull_meV_per_atom": 37, "magnetic_order": "none"}, "notes_on_the_results": {"notes": ["HSE06 puts the conduction bottom at Γ, so the electrons' masses may differ from these."], "on_the_method": {"known_error": "We have no test on bands as narrow as its holes', whose masses depend strongly on the functional, and whose real carriers often hop as small polarons, while in our tests the electrons' masses of 12 semiconductors were 8% off HSE06's."}}, "run_times": {"this_property": ["r²SCAN single point with band energies, 6 runs (16 atoms, 40 k-points): from 17 s (bands at 50 k-points) to 78 s (bands at 320 k-points) on 16 vCPUs, summing to 4.3 min.", "BoltzTraP2, band interpolation and Boltzmann transport (16 atoms, 8 bands, 595 irreducible k-points): 21 s on 4 vCPUs (Intel Xeon).", "Together these used 70 vCPU-minutes."]}}